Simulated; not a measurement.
{"material": "amorphous SiO₂/largely crystalline HfO₂ with an oxide layer of 50% Pb and 50% Ti", "family": "dipole layers between amorphous silica and largely crystalline hafnia", "design": {"dopant": "Ti", "codopant": "Pb", "share": 50}, "added_cations_1e14_per_cm2": {"Pb": 3.63, "Ti": 3.63}, "method": "Learned potentials made this structure. NEP89 quenched the two films, and PET-MAD relaxed them, and then, with every mass set to 25 u, melted the middle of the stack at 5000 K, held it at 3200 K for 4.5 ps, cooled it to 1400 K in 9 ps and then to 100 K, and relaxed it. r²SCAN at 500 eV (PAW, Γ point, dipole correction) then relaxed it for up to 12 steps, towards 0.12 eV/Å. Atoms tagged 0 stayed where the potentials put them, and those tagged 2 moved as one body. The undoped stacks' and crystalline oxides' values were calculated beforehand in the DFT code, with the same PAW files. A threshold shift is the vacuum step of a blank, which is the same stack with a layer of HfO₂, less this stack's.", "check_against_measurements": "This method missed its check: for six elements, differences between mean shifts were 0.32 V off, where 0.25 was allowed and predicting no change gives 0.44. That supports a large change's direction, and not its size. The other quantities are unchecked. No measured shift was compared for Pb. Measured with Ti alone, in other stacks: about +0.25 V for 1 nm of its oxide (Maeng et al., Applied Physics Letters 96, 082905, 2010).", "limits": "There is no silicon channel, gate metal or fixed charge, and the layer was put at the interface by hand. The potentials have no explicit long-range electrostatics. PET-MAD's energies favour large dipoles more than r²SCAN's do, so it probably exaggerates differences between layers. The slab's free faces can set its gap. The melt's height is fixed by an assumed volume for each oxide, which the added thickness mostly repeats.", "note": "This is one small glass. Its step scatters from glass to glass by 0.6 to 1.2 V, depending on the layer, so only the mean of many is a prediction. A state's shares are as the DFT code divides it among the atoms, and another division would give other shares.", "zero_of_the_shifts": "The blank only adds HfO₂ to HfO₂, which should shift nothing, yet its vacuum step lies 0.26 ± 0.05 V from that of the stack with no layer, for an unknown cause. So the zero of these shifts is unsure by about that much, and those from the blank were mostly more negative than the measured ones.", "threshold_shift_of_all_cells_V": {"mean": -0.456, "standard_error": 0.061, "cells": 127, "mean_from_the_stack_with_no_layer": -0.196}, "r2SCAN": {"vacuum_step_hafnia_less_silica_eV": -1.104, "slab_gap_eV": 3.319, "highest_filled_state_shares": {"O": 0.71, "Si": 0.01, "Hf": 0.03, "Pb": 0.24, "Ti": 0.02}, "lowest_empty_state_shares": {"O": 0.19, "Si": 0.0, "Hf": 0.03, "Pb": 0.01, "Ti": 0.78}, "threshold_shift_V": -0.598, "largest_force_left_eV_per_angstrom": 0.099, "dopants": {"Pb": {"effective_coordination_number": 3.87, "oxygen_bond_angstrom": 2.381, "share_of_its_oxygens_on_Si": 0.36, "share_of_its_oxygens_on_Hf": 0.86}, "Ti": {"effective_coordination_number": 4.4, "oxygen_bond_angstrom": 1.857, "share_of_its_oxygens_on_Si": 0.31, "share_of_its_oxygens_on_Hf": 0.56}}, "Si_O_Si_bridges": 43, "oxygens_on_one_Si": 10, "O_O_bonds": 0}, "structure_from_the_learned_potentials": {"cell_angstrom": [10.5, 10.5, 29.0], "elements": "O O O O O Si Si Si Si O Si Si O O O O O O O O Si Si O O Si Si O O O O Si O O Si Si O O Si O O Si Si Si Si O Si O O O O O O Si Si O O O Si O O O O O Si O O O O O Si O O Hf O Hf Hf Hf Hf O O O O O O O O O O O Hf O O O O O O O O O O O O O O Hf Hf Hf O O O O O Hf Hf Hf O O O O O Hf Hf Hf Hf Hf Hf O Hf O Hf Hf O O O O O Hf Hf O O Hf O O O O Pb O O Ti O O Ti O Ti Pb O O Pb O O O Pb Ti O", "tags": "01101001111001001110010101100011110000111111101110000111000000000011100122111121112121122122212112121221121221212121121212212222112211112122211211111111111111111111", "positions_angstrom": [[1.5, 6.109, 8.458], [2.244, 7.636, 17.713], [0.087, 9.777, 11.661], [9.453, 1.032, 5.131], [10.243, 7.222, 12.412], [4.208, 8.184, 6.136], [9.647, 2.476, 5.926], [9.821, 3.457, 11.185], [0.601, 8.218, 11.465], [3.654, 9.265, 10.214], [8.04, 4.858, 9.301], [3.072, 6.487, 8.324], [7.533, 4.379, 7.827], [0.875, 3.633, 10.679], [8.498, 3.562, 5.512], [2.8, 2.696, 7.45], [2.171, 1.541, 9.699], [9.789, 1.925, 11.769], [6.905, 8.586, 18.325], [9.347, 2.106, 7.489], [7.524, 4.675, 6.241], [9.1, 6.127, 12.853], [7.769, 8.031, 7.569], [5.617, 5.054, 12.384], [6.704, 9.218, 7.599], [0.067, 6.759, 8.781], [8.966, 5.942, 14.427], [3.265, 4.152, 5.366], [8.193, 6.123, 5.856], [9.105, 8.671, 5.329], [2.17, 2.651, 10.888], [6.544, 2.355, 11.938], [9.277, 0.478, 9.623], [6.601, 0.736, 12.13], [9.963, 10.041, 5.642], [0.976, 9.902, 5.123], [5.645, 8.907, 6.414], [2.952, 1.328, 8.314], [5.554, 0.254, 11.005], [3.629, 3.389, 10.929], [3.193, 7.114, 16.48], [3.631, 7.809, 10.923], [9.482, 0.413, 11.228], [6.296, 6.252, 11.523], [9.356, 5.816, 9.281], [2.338, 2.895, 5.893], [8.051, 0.044, 11.91], [3.565, 6.617, 9.846], [6.797, 5.618, 10.078], [3.351, 7.867, 7.489], [0.69, 3.065, 5.761], [9.98, 10.101, 7.264], [4.397, 5.188, 6.004], [4.9, 10.144, 9.687], [5.935, 9.117, 9.009], [5.119, 7.457, 11.607], [5.934, 4.643, 5.801], [2.359, 10.478, 5.738], [3.961, 5.355, 7.572], [3.424, 9.337, 5.316], [2.252, 0.192, 7.37], [2.692, 1.472, 5.143], [4.458, 0.77, 8.578], [8.807, 7.499, 6.462], [10.143, 7.243, 7.326], [4.354, 6.725, 5.389], [0.308, 7.899, 9.898], [9.484, 4.656, 12.22], [8.634, 3.546, 10.064], [9.003, 0.622, 8.046], [7.481, 0.161, 7.616], [2.216, 7.924, 11.778], [3.921, 5.018, 23.448], [5.071, 3.267, 23.873], [8.353, 8.349, 19.748], [5.693, 10.404, 18.419], [7.798, 4.983, 19.77], [0.008, 10.201, 18.31], [10.321, 3.277, 23.877], [0.128, 9.432, 16.383], [10.235, 8.326, 18.854], [1.611, 10.172, 20.184], [2.629, 3.275, 23.824], [9.75, 3.234, 16.508], [5.391, 5.018, 22.059], [6.274, 5.109, 18.389], [3.008, 8.27, 15.319], [5.39, 8.52, 22.057], [10.317, 10.276, 23.872], [1.964, 9.97, 15.88], [7.876, 10.274, 23.823], [7.918, 8.524, 21.865], [5.392, 1.521, 22.054], [5.676, 10.406, 16.343], [2.626, 10.272, 23.82], [8.811, 6.413, 18.925], [1.684, 3.298, 20.266], [2.67, 1.527, 21.865], [7.187, 2.549, 15.101], [2.668, 8.525, 21.86], [9.205, 10.201, 20.02], [5.068, 10.27, 23.87], [5.066, 6.768, 23.872], [3.852, 6.648, 19.78], [5.47, 7.082, 18.706], [1.256, 10.276, 22.347], [2.275, 1.509, 19.463], [7.919, 5.022, 21.868], [10.317, 6.773, 23.873], [3.524, 0.593, 14.956], [7.874, 6.777, 23.823], [6.712, 10.49, 20.153], [6.51, 3.271, 22.348], [8.23, 1.433, 19.572], [1.26, 3.277, 22.349], [4.26, 1.459, 19.037], [6.77, 6.848, 20.305], [7.921, 1.526, 21.866], [4.373, 8.993, 19.012], [7.878, 3.274, 23.824], [2.347, 5.147, 19.744], [3.919, 8.52, 23.446], [9.169, 8.523, 23.451], [5.358, 3.193, 18.565], [6.506, 6.77, 22.348], [9.172, 5.023, 23.452], [2.625, 6.775, 23.816], [3.924, 1.52, 23.448], [1.366, 6.833, 20.284], [5.464, 1.617, 15.162], [6.507, 10.272, 22.347], [0.14, 8.525, 22.061], [3.655, 4.303, 18.484], [6.562, 3.253, 20.24], [2.081, 0.026, 17.785], [2.044, 1.85, 12.276], [9.173, 1.526, 23.452], [2.544, 8.376, 19.655], [0.142, 1.529, 22.061], [2.67, 5.02, 21.863], [1.254, 6.774, 22.344], [4.797, 7.142, 16.789], [1.891, 2.645, 17.601], [0.14, 5.024, 22.059], [2.203, 3.328, 15.008], [10.375, 6.82, 17.193], [0.85, 4.975, 18.316], [7.664, 6.726, 12.255], [0.093, 3.293, 18.081], [4.666, 3.032, 16.507], [8.812, 0.58, 17.676], [2.935, 3.818, 16.59], [6.687, 1.746, 18.128], [5.03, 3.369, 12.136], [5.414, 8.764, 14.794], [0.17, 1.63, 19.07], [6.096, 0.311, 13.616], [7.902, 4.559, 15.835], [8.976, 3.444, 19.221], [2.748, 5.622, 16.121], [1.032, 0.812, 14.702], [9.084, 1.097, 15.458], [2.406, 1.827, 14.048], [4.406, 2.639, 13.641]]}, "structure_after_r2SCAN": {"cell_angstrom": [10.5, 10.5, 29.0], "elements": "O O O O O Si Si Si Si O Si Si O O O O O O O O Si Si O O Si Si O O O O Si O O Si Si O O Si O O Si Si Si Si O Si O O O O O O Si Si O O O Si O O O O O Si O O O O O Si O O Hf O Hf Hf Hf Hf O O O O O O O O O O O Hf O O O O O O O O O O O O O O Hf Hf Hf O O O O O Hf Hf Hf O O O O O Hf Hf Hf Hf Hf Hf O Hf O Hf Hf O O O O O Hf Hf O O Hf O O O O Pb O O Ti O O Ti O Ti Pb O O Pb O O O Pb Ti O", "tags": "01101001111001001110010101100011110000111111101110000111000000000011100122111121112121122122212112121221121221212121121212212222112211112122211211111111111111111111", "positions_angstrom": [[1.5, 6.109, 8.458], [2.21, 7.863, 17.768], [0.054, 9.793, 11.65], [9.453, 1.032, 5.131], [10.269, 7.244, 12.417], [4.208, 8.184, 6.136], [9.647, 2.476, 5.926], [9.814, 3.478, 11.178], [0.598, 8.244, 11.452], [3.648, 9.281, 10.186], [8.037, 4.871, 9.301], [3.072, 6.487, 8.324], [7.533, 4.379, 7.827], [0.863, 3.651, 10.659], [8.498, 3.562, 5.512], [2.8, 2.696, 7.45], [2.184, 1.557, 9.707], [9.78, 1.948, 11.764], [6.871, 8.83, 18.391], [9.347, 2.106, 7.489], [7.524, 4.675, 6.241], [9.105, 6.164, 12.825], [7.769, 8.031, 7.569], [5.638, 5.132, 12.398], [6.704, 9.218, 7.599], [0.069, 6.767, 8.783], [8.92, 5.994, 14.395], [3.265, 4.152, 5.366], [8.193, 6.123, 5.856], [9.105, 8.671, 5.329], [2.171, 2.686, 10.882], [6.514, 2.421, 11.877], [9.25, 0.489, 9.627], [6.573, 0.814, 12.139], [9.963, 10.041, 5.642], [0.976, 9.902, 5.123], [5.645, 8.907, 6.414], [2.952, 1.328, 8.314], [5.532, 0.26, 11.036], [3.618, 3.447, 10.904], [3.153, 7.34, 16.532], [3.629, 7.835, 10.907], [9.453, 0.438, 11.235], [6.309, 6.304, 11.498], [9.351, 5.828, 9.277], [2.338, 2.895, 5.893], [8.019, 0.103, 11.929], [3.562, 6.63, 9.844], [6.782, 5.627, 10.059], [3.351, 7.867, 7.489], [0.69, 3.065, 5.761], [9.98, 10.101, 7.264], [4.397, 5.188, 6.004], [4.91, 10.157, 9.696], [5.953, 9.134, 9.02], [5.129, 7.5, 11.567], [5.934, 4.643, 5.801], [2.359, 10.478, 5.738], [3.961, 5.355, 7.572], [3.424, 9.337, 5.316], [2.252, 0.192, 7.37], [2.692, 1.472, 5.143], [4.458, 0.77, 8.578], [8.807, 7.499, 6.462], [10.143, 7.243, 7.326], [4.354, 6.725, 5.389], [0.302, 7.913, 9.892], [9.485, 4.684, 12.208], [8.624, 3.559, 10.061], [9.003, 0.622, 8.046], [7.481, 0.161, 7.616], [2.213, 7.963, 11.755], [3.893, 5.269, 23.508], [5.043, 3.518, 23.932], [8.317, 8.591, 19.81], [5.643, 10.646, 18.483], [7.763, 5.225, 19.823], [-0.04, 10.454, 18.369], [10.293, 3.528, 23.936], [0.089, 9.671, 16.446], [10.213, 8.575, 18.925], [1.581, 10.422, 20.244], [2.601, 3.525, 23.883], [9.747, 3.447, 16.532], [5.363, 5.269, 22.118], [6.242, 5.36, 18.449], [2.975, 8.503, 15.38], [5.362, 8.771, 22.116], [10.289, 10.526, 23.931], [1.926, 10.202, 15.962], [7.848, 10.525, 23.882], [7.89, 8.775, 21.924], [5.364, 1.772, 22.113], [5.633, 10.63, 16.399], [2.598, 10.522, 23.879], [8.792, 6.657, 19.003], [1.66, 3.55, 20.32], [2.642, 1.777, 21.924], [7.156, 2.746, 15.118], [2.64, 8.776, 21.919], [9.148, 10.457, 20.06], [5.04, 10.521, 23.929], [5.038, 7.019, 23.931], [3.817, 6.896, 19.845], [5.432, 7.322, 18.772], [1.228, 10.527, 22.406], [2.247, 1.753, 19.53], [7.891, 5.273, 21.927], [10.289, 7.024, 23.932], [3.492, 0.784, 15.001], [7.846, 7.028, 23.882], [6.654, 10.75, 20.214], [6.482, 3.521, 22.406], [8.177, 1.694, 19.617], [1.232, 3.528, 22.408], [4.227, 1.708, 19.096], [6.736, 7.092, 20.361], [7.893, 1.777, 21.925], [4.323, 9.229, 19.054], [7.85, 3.525, 23.883], [2.313, 5.388, 19.786], [3.891, 8.77, 23.505], [9.141, 8.774, 23.51], [5.328, 3.439, 18.596], [6.478, 7.021, 22.407], [9.144, 5.274, 23.511], [2.597, 7.026, 23.875], [3.896, 1.771, 23.507], [1.332, 7.067, 20.341], [5.436, 1.826, 15.185], [6.479, 10.522, 22.406], [0.112, 8.776, 22.12], [3.63, 4.55, 18.522], [6.523, 3.499, 20.29], [2.036, 0.291, 17.843], [2.045, 1.928, 12.297], [9.145, 1.776, 23.511], [2.507, 8.616, 19.728], [0.114, 1.78, 22.12], [2.642, 5.271, 21.922], [1.226, 7.025, 22.403], [4.753, 7.381, 16.858], [1.869, 2.892, 17.642], [0.112, 5.275, 22.118], [2.23, 3.538, 15.015], [10.342, 7.069, 17.248], [0.809, 5.216, 18.358], [7.698, 6.779, 12.182], [0.066, 3.525, 18.118], [4.638, 3.232, 16.545], [8.785, 0.858, 17.721], [2.915, 4.04, 16.619], [6.644, 1.981, 18.176], [5.023, 3.462, 12.108], [5.376, 8.968, 14.885], [0.154, 1.881, 19.128], [6.071, 0.485, 13.652], [7.882, 4.73, 15.885], [8.931, 3.69, 19.239], [2.72, 5.852, 16.154], [1.003, 1.065, 14.8], [9.072, 1.294, 15.489], [2.39, 2.013, 14.084], [4.399, 2.795, 13.639]]}, "run_times": ["melt and quench of 2 cells with the learned potential PET-MAD, 64 runs (164 atoms): 3,334 to 6,077 s each on 4 vCPUs (AMD EPYC).", "r²SCAN relaxation, 127 runs (164 atoms): 115 to 1,108 s each on 16 vCPUs (AMD EPYC, Intel Xeon).", "HSE06 single point, 4 runs (164 atoms): 477 to 693 s each on 16 vCPUs (AMD EPYC)."]}